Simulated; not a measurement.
{"formula": "C18H12F4MnN2O6", "space_group": "P-1", "property": "orbital make-up of the electronic states", "method": {"name": "r²SCAN+rVV10, with Löwdin's projections of the states", "program": "our DFT code", "known_error": "In our tests on 61 crystals, our DFT code and VASP agreed within 0.05 eV on a centre and 1 point on a share nine times in ten, but another choice of orbitals often changes a share by 10 to 60% of itself, and typically moves a centre by 0.1 eV, or by 0.3 for an early metal's d and 0.7 for a metal's p."}, "notes": ["Our DFT code projects the states on free atoms' orbitals, made orthogonal by Löwdin's method, and our own script averages over energy, so counts and shares are approximate.", "A shell's centre is the mean energy of the middle 80% of its filled states, over all its element's atoms, and its marks are the means around their 10% and 90% points. Its count includes its share of the bonds, so a formally empty shell has one too.", "Energies are from the valence-band top, and states are counted down to −12 eV. A shell may have gaps between its marks, so its centre is a mean and needn't be a level. Weight in a distant band can pull a mark far out, and the centre too.", "The shares of the highest filled and the lowest empty state are means over any states that are degenerate with them. Those within 0.3 eV can differ, since a flatter band nearby can outweigh that state.", "The rest of the states lies in shells that aren't named, such as most elements' outer s, or in no orbital, as between the atoms. Most metals' empty p shells aren't projected on, so their neighbours' counts and shares take in part of that weight.", "The remaining notes are on the crystal's structure and ground state.", "Without a U, the gap in r²SCAN+rVV10 of a compound with moments on an open d shell can be several times too narrow.", "r²SCAN+rVV10 can choose the wrong magnetic order, or give one to a crystal that really has none."], "caution": "Some of these results are doubtful; see the notes after them.", "structure": {"cell": {"a": 6.893, "b": 7.869, "c": 8.135, "alpha": 93.4, "beta": 109.57, "gamma": 87.85}, "sites": [["N", "2i", 0.0023, 0.1905, 0.8024], ["H", "2i", 0.128, 0.7692, 0.6283], ["H", "2i", 0.1245, 0.3757, 0.9958], ["H", "2i", 0.1276, 0.5972, 0.8002], ["H", "2i", 0.1264, 0.9723, 0.412], ["H", "2i", 0.3428, 0.868, 0.9012], ["H", "2i", 0.3866, 0.9336, 0.0928], ["Mn", "1a", 0, 0, 0], ["C", "2i", 0.0009, 0.436, 0.5632], ["C", "2i", 0.0695, 0.7289, 0.4917], ["C", "2i", 0.0677, 0.8454, 0.3702], ["C", "2i", 0.0703, 0.3484, 0.8561], ["C", "2i", 0.0717, 0.4731, 0.7437], ["C", "2i", 0.3676, 0.1977, 0.267], ["C", "2i", 0.4343, 0.3548, 0.3871], ["C", "2i", 0.4616, 0.3518, 0.5635], ["C", "2i", 0.4738, 0.5056, 0.3254], ["O", "2i", 0.1779, 0.1673, 0.2147], ["O", "2i", 0.285, 0.8703, 0.9959], ["O", "2i", 0.5049, 0.1115, 0.2307], ["F", "2i", 0.4258, 0.2083, 0.6282], ["F", "2i", 0.4511, 0.5137, 0.1561]], "relaxed_in": "r²SCAN+rVV10", "starting_structure": "a measured one from the Crystallography Open Database"}, "values": {"filled_shells": {"N 2p": {"electrons_per_atom": 3.4, "centre_eV": -5.35, "lower_mark_eV": -9.5, "upper_mark_eV": -2.8}, "H 1s": {"electrons_per_atom": 0.6, "centre_eV": -7.47, "lower_mark_eV": -10.4, "upper_mark_eV": -4.5}, "Mn 3d": {"electrons_per_atom": 5.2, "centre_eV": -1.8, "lower_mark_eV": -4.6, "upper_mark_eV": -0.1}, "C 2p": {"electrons_per_atom": 2.4, "centre_eV": -6.35, "lower_mark_eV": -10.3, "upper_mark_eV": -2.4}, "O 2p": {"electrons_per_atom": 4.8, "centre_eV": -5.17, "lower_mark_eV": -9.0, "upper_mark_eV": -2.6}, "F 2p": {"electrons_per_atom": 5.0, "centre_eV": -7.35, "lower_mark_eV": -10.2, "upper_mark_eV": -4.7}}, "shares_within_0.3_eV_of_the_valence_band_top_percent": {"Mn 3d": 64, "O 2p": 17, "N 2p": 8, "C 2p": 3, "H 1s": 1, "the rest": 6}, "shares_within_0.3_eV_of_the_conduction_band_bottom_percent": {"C 2p": 69, "N 2p": 26, "Mn 3d": 1, "O 2p": 1, "the rest": 3}, "shares_of_the_highest_filled_state_percent": {"Mn 3d": 60, "N 2p": 15, "O 2p": 11, "C 2p": 4, "H 1s": 1, "the rest": 8}, "shares_of_the_lowest_empty_state_percent": {"C 2p": 68, "N 2p": 27, "O 2p": 1, "the rest": 3}, "other_spins_edge_below_the_valence_band_top_eV": 1.8, "other_spins_edge_above_the_conduction_band_bottom_eV": 0.02, "top_and_bottom_have_opposite_spins": false}, "ground_state": {"method": "r²SCAN+rVV10", "program": "our DFT code", "energy_above_hull_meV_per_atom": 283, "magnetic_order": "ferromagnetic", "kind_of_order_is_decided_in_this_method": false}, "notes_on_the_results": {"notes": ["What a shell has below the lowest energy that is counted, as in the 2s bands of N, O and F, is left out, so its count can be short. That limit may run through a band here, so the marks and centres of H 1s, C 2p and F 2p may depend on it.", "The remaining notes are on the crystal's structure and ground state.", "Its volume ends 10% smaller than in the measured structure from which it began. The calculation leaves out thermal and zero-point expansion.", "The magnetic order is undecided, since the lowest states are too close to rank with confidence."]}, "run_times": {"this_property": ["Our DFT code, r²SCAN+rVV10 single point with density of states (43 atoms, 4×4×4 k-mesh, 504-point k-mesh for the density of states, spin-polarised): 3.5 min on 16 vCPUs (AMD EPYC)."]}}